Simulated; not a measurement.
{"formula": "K2HgReCl8", "space_group": "P2/m", "property": "refractive index and optical absorption", "method": {"name": "r²SCAN+rVV10 by independent particles, moved to HSE06's gap, without excitons, local fields, phonons or spin–orbit coupling", "program": "dft", "known_error": "We have no test on magnets, and in our tests on 54 other crystals with direct gaps over 1.2 eV, it missed the refractive index measured below the gap by 3% on average."}, "notes": ["In a magnet one shift for all transitions is crude, and those within an ion's own shell, which colour many such crystals, are missing. If p, d or f levels of Hg and Re form a band edge, spin–orbit coupling mixes them, which can brighten a weak or forbidden transition, though not one that parity forbids, and can shrink the spread between polarisations.", "Spin–orbit coupling, which is left out, may change the gap and this spectrum.", "The onsets share the error of HSE06's gap. In our one test on a magnet of a 4d or 5d metal HSE06's gap was about 2 eV wider than the measured one, and in 44 magnetic insulators of 3d metals it missed by 0.7 eV on average.", "The remaining notes are on the crystal's structure and ground state.", "Without a U, the gap in r²SCAN+rVV10 of a compound with moments on an open d shell can be several times too narrow.", "With spin–orbit coupling a gap in r²SCAN+rVV10 is usually too narrow, so it needn't be nearer the real one than the gap without.", "The magnetic orders were compared without spin–orbit coupling, which is strong on Re, and can change which is lowest.", "r²SCAN+rVV10 can choose the wrong magnetic order, or give one to a crystal that really has none."], "values": {"refractive_index_at_long_wavelengths": 1.79, "electronic_permittivity": 3.22, "refractive_index_at_589_nm": 1.84, "refractive_index_at_589_nm_by_polarisation": {"at 30° from c": 1.78, "along b": 1.86, "at 36° from a": 1.89}, "birefringence_at_long_wavelengths": 0.104, "birefringence_at_589_nm": 0.113, "abbe_number": 19, "onset_of_direct_absorption_at_1_per_μm_eV": 3.21, "onset_above_band_gap_eV": 0.41, "onset_of_direct_absorption_at_10_per_μm_eV": 4.43, "direct_absorption_at_589_nm_per_μm": 0, "efficiency_of_an_ideal_solar_cell_0.5_μm_thick_by_direct_absorption_percent": 2.9}, "structure": {"cell": {"a": 6.245, "b": 8.671, "c": 6.508, "beta": 95.54}, "sites": [["K", "2i", 0, 0.2595, 0], ["Hg", "1g", 0.5, 0, 0.5], ["Re", "1h", 0.5, 0.5, 0.5], ["Cl", "2m", 0.1745, 0, 0.2898], ["Cl", "2n", 0.1622, 0.5, 0.3079], ["Cl", "4o", 0.384, 0.3039, 0.718]], "relaxed_in": "r²SCAN+rVV10", "starting_structure": "a calculated one from the Alexandria database"}, "ground_state": {"method": "r²SCAN+rVV10", "program": "dft", "energy_above_hull_meV_per_atom": 78, "magnetic_order": "antiferromagnetic"}, "notes_on_the_results": {"notes": ["Every transition is moved up by 1.08 eV, which makes the least direct gap 2.86 eV, as in HSE06. The band gap in HSE06 is 2.80 eV, and without phonons nothing is absorbed between the two.", "The transition across r²SCAN+rVV10's least direct gap is weak: its Kane energy 2|p|²/m is 0.01 eV, as a mean over polarisations. The first transition at that point whose mean Kane energy is 1 eV or more lies 2.22 eV higher.", "Direct absorption that is under 1 per μm, but can still matter in a thick piece, begins at the least direct gap of 2.86 eV.", "Some polarisation reaches 1 per μm at 2.90 eV, and each has done so by 3.72 eV. But they don't all reach it at once until 4.45 eV.", "Up to 10 eV, the mean ε₂, smoothed by 0.1 eV, has peaks of 0.37 at 3.3 eV, 2.0 at 4.6 eV, 2.6 at 5.1 eV and 3.7 at 7.9 eV.", "Sunlight (AM1.5G) offers 3.1 mA/cm² above the band gap of 2.80 eV, of which a film 500 nm thick on a mirror, with no reflection at its front, absorbs 1.3 by direct transitions. With only the radiative loss of a perfect absorber with that gap, a film's efficiency would be 2.9%."]}, "run_times": {"this_property": ["HSE06 single point with band energies (24 atoms, 12 k-points, bands at 7 k-points, spin-polarised): 75 s on 32 vCPUs (Intel Xeon).", "r²SCAN+rVV10 single point with independent-particle optics (24 atoms, 54 k-points, 242 bands, k·p interpolation between the k-points, spin-polarised): 2.2 min on 16 vCPUs (Intel Xeon).", "r²SCAN+rVV10 single point with independent-particle optics (24 atoms, 54 k-points, 1 k-point for the optics, 55 empty bands, spin-polarised): 36 s on 16 vCPUs (AMD EPYC).", "Together these used 85 vCPU-minutes."]}}